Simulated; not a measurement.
{"formula": "Sr8IrGa2", "space_group": "C2/m", "property": "Bader charges", "method": {"name": "r²SCAN, with Bader's analysis of the density", "program": "our DFT code", "known_error": "In our tests on over 100 crystals, our DFT code's and VASP's mean charges of an element differed by 0.01 e in the median, and by about 0.3 e at most, in perchlorates, where our DFT code's match a calculation with all the electrons."}, "notes": ["Sites are numbered by element in the order of the structure's list, and are given only where an element's atoms differ by 0.05 e or more.", "A Bader charge is not an oxidation state: in a salt it's usually smaller, and in an alloy it also counts how the atoms share the space.", "Our own script averages the atoms' charges, and gives any maximum of the density on a bond between two like atoms of a non-metal or metalloid to those atoms.", "Electrons between the atoms, as in an electride, count as an atom's unless the density has a maximum there.", "The values leave out spin–orbit coupling."], "values": {"mean_charges_e": {"Sr": 1.06, "Ir": -3.26, "Ga": -2.63}, "charges_of_unlike_sites_e": {"Sr1": 0.97, "Sr2": 1.13, "Sr3": 1.09, "Sr4": 1.08}, "mean_basin_volumes_Å3": {"Sr": 26.7, "Ir": 62.7, "Ga": 60.9}}, "structure": {"cell": {"a": 19.716, "b": 5.592, "c": 7.527, "beta": 106.47}, "sites": [["Sr", "4i", 0.0913, 0, 0.4104], ["Sr", "4i", 0.1542, 0, 0.9553], ["Sr", "4i", 0.2867, 0, 0.6921], ["Sr", "4i", 0.4685, 0, 0.1935], ["Ir", "2a", 0, 0, 0], ["Ga", "4i", 0.3141, 0, 0.2842]], "relaxed_in": "r²SCAN", "starting_structure": "a calculated one from the Alexandria database"}, "ground_state": {"method": "r²SCAN", "program": "our DFT code", "energy_above_hull_meV_per_atom": 99, "magnetic_order": "none"}, "run_times": {"this_property": ["Our DFT code, r²SCAN single point with Bader charges (11 atoms, 243 k-points): 16 s on 16 vCPUs (AMD EPYC)."]}}